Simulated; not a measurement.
{"material": "amorphous SiO₂/largely crystalline HfO₂ with an oxide layer of 75% Gd and 25% Be", "family": "dipole layers between amorphous silica and largely crystalline hafnia", "design": {"dopant": "Be", "codopant": "Gd", "share": 75}, "added_cations_1e14_per_cm2": {"Be": 1.81, "Gd": 5.44}, "method": "Learned potentials made this structure. NEP89 quenched the two films, and PET-MAD relaxed them, and then, with every mass set to 25 u, melted the middle of the stack at 5000 K, held it at 3200 K for 4.5 ps, cooled it to 1400 K in 9 ps and then to 100 K, and relaxed it. r²SCAN in VASP at 420 eV (PAW, Γ point, dipole correction) then relaxed it for up to 12 steps, towards 0.12 eV/Å. Atoms tagged 0 stayed where the potentials put them, and those tagged 2 moved as one body. A threshold shift is the vacuum step of a blank, which is the same stack with a layer of HfO₂, less this stack's. The learned potential is poor for open 4f shells, so it melted Y in place of Gd, and only the DFT relaxation tells the two apart. There Gd is trivalent, with its 4f electrons held in the core, so their levels are left out of the gap. Our DFT code has no PAW file of Eu, Gd or Yb with 4f in the core, so VASP calculated these cells. The undoped ones are our DFT code's.", "check_against_measurements": "This method missed its check: for six elements, differences between mean shifts were 0.32 V off, where 0.25 was allowed and predicting no change gives 0.44. That supports a large change's direction, and not its size. The other quantities are unchecked. No measured shift was compared for Be. Measured with Gd alone, in other stacks: about −0.35 V from a cap of unknown dose, though +0.11 V without the gate's silicon overlayer (Caraveo-Frescas et al., Applied Physics Letters, 2012).", "limits": "There is no silicon channel, gate metal or fixed charge, and the layer was put at the interface by hand. The potentials have no explicit long-range electrostatics. PET-MAD's energies favour large dipoles more than r²SCAN's do, so it probably exaggerates differences between layers. The slab's free faces can set its gap. The melt's height is fixed by an assumed volume for each oxide, which the added thickness mostly repeats.", "note": "This is one small glass. Its step scatters from glass to glass by 0.6 to 1.2 V, depending on the layer, so only the mean of many is a prediction. A state's shares are of its weight inside VASP's PAW spheres, and another division would give other shares.", "zero_of_the_shifts": "The blank only adds HfO₂ to HfO₂, which should shift nothing, yet its vacuum step lies 0.26 ± 0.05 V from that of the stack with no layer, for an unknown cause. So the zero of these shifts is unsure by about that much, and those from the blank were mostly more negative than the measured ones.", "threshold_shift_of_all_cells_V": {"mean": -0.339, "standard_error": 0.062, "cells": 125, "mean_from_the_stack_with_no_layer": -0.072}, "r2SCAN": {"vacuum_step_hafnia_less_silica_eV": 1.654, "slab_gap_eV": 2.441, "highest_filled_state_shares": {"Si": 0.0, "O": 0.91, "Hf": 0.08, "Be": 0.0, "Gd": 0.01}, "lowest_empty_state_shares": {"Si": 0.34, "O": 0.43, "Hf": 0.0, "Be": 0.0, "Gd": 0.24}, "threshold_shift_V": -2.902, "largest_force_left_eV_per_angstrom": 0.442, "dopants": {"Be": {"effective_coordination_number": 3.82, "oxygen_bond_angstrom": 1.631, "share_of_its_oxygens_on_Si": 0.62, "share_of_its_oxygens_on_Hf": 0.75}, "Gd": {"effective_coordination_number": 4.87, "oxygen_bond_angstrom": 2.261, "share_of_its_oxygens_on_Si": 0.52, "share_of_its_oxygens_on_Hf": 0.59}}, "Si_O_Si_bridges": 40, "oxygens_on_one_Si": 16, "O_O_bonds": 0}, "structure_from_the_learned_potentials": {"cell_angstrom": [10.5, 10.5, 29.0], "elements": "Si O O O O O O Si O Si O O Si O Si Si O O O O O O O Si O Si Si Si O Si O O Si O Si O O O Si Si O O O O O O Si Si O O O O O O Si Si O O O O O Si Si O O O O Si O Si O Si Hf O O Hf O O Hf Hf Hf O O Hf O O Hf O O O O O O Hf Hf O O Hf O O O O O O O O Hf O O Hf O O Hf Hf O O Hf O O O O O O Hf O Hf O O O Hf O O O Hf Hf Hf Hf O O O O O Hf Hf O O Be Gd Gd O Gd O O Gd O Gd O O Gd O Be O O", "tags": "1110101010101110100110010101011000111110100101100001110011010011010000012111122211122211212122121112111211122212212212112221211112122121212122221111111111111111111", "positions_angstrom": [[9.33, 2.868, 12.72], [2.031, 8.157, 12.209], [4.396, 5.219, 18.687], [4.388, 4.452, 6.339], [1.248, 6.099, 10.831], [7.135, 4.186, 6.272], [4.636, 2.705, 12.48], [8.097, 5.47, 6.648], [9.175, 1.868, 11.476], [2.338, 1.19, 6.083], [6.495, 1.123, 10.065], [5.652, 2.505, 7.716], [4.99, 7.793, 9.914], [5.152, 9.336, 10.395], [1.106, 5.053, 12.084], [0.326, 8.301, 8.708], [8.8, 7.219, 12.006], [5.387, 7.601, 8.317], [7.51, 8.94, 7.25], [7.697, 9.473, 10.918], [0.95, 6.077, 13.423], [2.685, 3.723, 8.051], [7.8, 0.941, 7.841], [3.674, 3.326, 11.37], [9.202, 10.196, 5.695], [6.288, 10.296, 11.07], [0.176, 9.542, 6.026], [1.697, 7.577, 13.698], [9.549, 5.746, 5.947], [3.354, 1.233, 14.803], [7.602, 7.083, 9.581], [5.148, 8.707, 6.055], [6.307, 1.23, 8.488], [0.181, 9.492, 7.64], [2.1, 7.501, 10.744], [5.715, 5.163, 13.161], [9.592, 8.616, 9.711], [5.663, 6.943, 11.145], [7.304, 5.489, 9.321], [5.132, 10.328, 6.311], [9.976, 2.143, 14.0], [1.743, 5.409, 6.111], [5.978, 4.854, 8.553], [4.461, 4.643, 10.82], [0.517, 6.892, 7.918], [3.303, 2.322, 10.089], [5.712, 5.361, 11.557], [0.481, 6.482, 6.344], [0.49, 7.967, 5.558], [2.345, 2.781, 5.626], [3.814, 0.568, 5.766], [3.495, 7.225, 10.032], [1.536, 8.611, 9.694], [2.289, 3.976, 12.023], [2.765, 4.144, 6.481], [6.256, 7.944, 6.986], [7.119, 4.85, 10.802], [8.946, 7.558, 15.333], [8.501, 5.274, 8.223], [6.039, 0.306, 12.533], [6.557, 0.323, 5.648], [7.849, 10.387, 6.579], [9.924, 8.875, 15.549], [2.176, 2.18, 14.373], [1.267, 0.123, 5.454], [0.775, 2.212, 9.474], [5.297, 0.058, 7.937], [2.272, 2.344, 8.797], [1.971, 1.234, 7.667], [5.749, 4.013, 7.162], [7.004, 6.656, 6.367], [8.389, 7.993, 10.69], [10.046, 2.157, 23.111], [4.754, 0.311, 19.778], [6.866, 3.851, 19.897], [0.504, 5.52, 19.508], [10.082, 0.27, 19.149], [3.648, 3.906, 23.538], [2.206, 7.405, 22.016], [4.797, 5.654, 23.104], [2.983, 3.896, 18.082], [5.894, 9.64, 14.954], [4.394, 7.094, 16.688], [10.044, 5.656, 23.12], [6.046, 5.655, 21.519], [6.088, 0.404, 23.485], [0.392, 2.052, 19.381], [1.958, 3.902, 19.921], [8.897, 7.408, 23.546], [7.35, 7.421, 19.782], [8.9, 0.413, 23.546], [1.987, 0.434, 19.812], [8.898, 3.905, 23.541], [4.795, 9.152, 23.11], [0.689, 9.104, 19.116], [0.796, 9.15, 21.534], [9.058, 10.253, 15.367], [7.952, 3.583, 16.629], [3.081, 7.276, 14.437], [0.839, 3.908, 23.484], [7.464, 9.228, 17.666], [7.958, 3.639, 13.118], [9.364, 4.65, 15.553], [3.324, 9.153, 21.722], [10.054, 7.292, 19.222], [2.558, 9.016, 17.982], [3.321, 7.106, 18.437], [8.575, 2.158, 21.722], [0.84, 0.406, 23.484], [7.461, 7.407, 22.012], [9.522, 2.221, 16.556], [3.648, 7.404, 23.537], [10.047, 9.156, 23.121], [6.217, 5.724, 19.379], [8.574, 9.159, 21.735], [3.32, 5.655, 21.721], [6.88, 0.172, 16.347], [0.803, 2.155, 21.529], [4.31, 2.414, 18.428], [7.28, 0.414, 19.932], [0.794, 5.659, 21.532], [3.327, 2.154, 21.727], [6.089, 3.911, 23.484], [6.071, 1.979, 19.432], [3.649, 0.403, 23.54], [6.127, 9.289, 19.318], [1.65, 2.286, 17.807], [3.668, 10.371, 13.904], [4.915, 7.619, 19.451], [7.462, 0.408, 22.018], [1.971, 7.397, 19.952], [8.573, 5.658, 21.731], [6.088, 7.401, 23.48], [6.152, 2.939, 13.897], [7.459, 3.908, 22.012], [3.364, 0.568, 18.302], [4.795, 2.155, 23.117], [6.31, 4.204, 15.474], [6.049, 2.161, 21.534], [9.943, 3.863, 19.112], [0.838, 7.407, 23.494], [6.049, 9.151, 21.527], [2.21, 3.904, 22.012], [2.212, 0.404, 22.013], [7.444, 5.397, 17.753], [2.95, 4.251, 16.108], [5.23, 10.345, 13.733], [4.409, 5.536, 15.227], [9.702, 0.901, 9.8], [4.873, 1.826, 15.005], [3.881, 9.031, 15.784], [5.142, 10.09, 17.481], [10.414, 8.75, 17.112], [8.856, 5.858, 13.803], [7.513, 1.798, 15.057], [8.551, 7.368, 17.659], [0.72, 8.587, 14.524], [6.953, 1.953, 17.601], [0.771, 3.166, 15.653], [2.978, 0.53, 16.258], [9.116, 1.398, 15.172], [1.782, 5.68, 17.98], [10.202, 4.264, 12.302]]}, "structure_after_r2SCAN": {"cell_angstrom": [10.5, 10.5, 29.0], "elements": "Si O O O O O O Si O Si O O Si O Si Si O O O O O O O Si O Si Si Si O Si O O Si O Si O O O Si Si O O O O O O Si Si O O O O O O Si Si O O O O O Si Si O O O O Si O Si O Si Hf O O Hf O O Hf Hf Hf O O Hf O O Hf O O O O O O Hf Hf O O Hf O O O O O O O O Hf O O Hf O O Hf Hf O O Hf O O O O O O Hf O Hf O O O Hf O O O Hf Hf Hf Hf O O O O O Hf Hf O O Be Gd Gd O Gd O O Gd O Gd O O Gd O Be O O", "tags": "1110101010101110100110010101011000111110100101100001110011010011010000012111122211122211212122121112111211122212212212112221211112122121212122221111111111111111111", "positions_angstrom": [[9.214, 2.461, 12.48], [2.024, 7.726, 12.123], [4.398, 4.354, 18.368], [4.388, 4.452, 6.339], [1.158, 5.811, 10.596], [7.135, 4.186, 6.272], [4.552, 2.657, 12.552], [8.097, 5.47, 6.648], [9.062, 1.514, 11.187], [2.338, 1.19, 6.083], [6.386, 1.083, 10.06], [5.652, 2.505, 7.716], [4.9, 7.744, 9.877], [5.005, 9.296, 10.354], [0.91, 4.754, 11.854], [0.326, 8.301, 8.708], [8.812, 7.104, 11.87], [5.387, 7.601, 8.317], [7.51, 8.94, 7.25], [7.574, 9.375, 10.835], [0.708, 5.704, 13.182], [2.685, 3.723, 8.051], [7.8, 0.941, 7.841], [3.664, 3.278, 11.383], [9.202, 10.196, 5.695], [6.197, 10.209, 10.999], [0.176, 9.542, 6.026], [1.615, 7.056, 13.554], [9.549, 5.746, 5.947], [3.214, 0.379, 14.54], [7.602, 7.106, 9.471], [5.148, 8.707, 6.055], [6.307, 1.23, 8.488], [0.181, 9.492, 7.64], [2.052, 7.203, 10.629], [6.081, 5.392, 13.156], [9.577, 8.66, 9.67], [5.661, 6.932, 11.052], [7.302, 5.516, 9.308], [5.132, 10.328, 6.311], [9.886, 1.647, 13.681], [1.743, 5.409, 6.111], [5.978, 4.854, 8.553], [4.512, 4.623, 10.993], [0.517, 6.892, 7.918], [3.368, 2.328, 10.038], [5.811, 5.399, 11.593], [0.481, 6.482, 6.344], [0.49, 7.967, 5.558], [2.345, 2.781, 5.626], [3.814, 0.568, 5.766], [3.459, 7.026, 9.888], [1.544, 8.472, 9.7], [2.232, 3.821, 11.965], [2.765, 4.144, 6.481], [6.256, 7.944, 6.986], [7.18, 4.868, 10.778], [8.91, 6.997, 15.083], [8.501, 5.274, 8.223], [5.984, 0.198, 12.487], [6.557, 0.323, 5.648], [7.849, 10.387, 6.579], [9.924, 8.262, 15.393], [2.033, 1.31, 14.09], [1.267, 0.123, 5.454], [0.803, 2.228, 9.474], [5.297, 0.058, 7.937], [2.272, 2.344, 8.797], [1.971, 1.234, 7.667], [5.749, 4.013, 7.162], [7.004, 6.656, 6.367], [8.368, 7.963, 10.638], [10.077, 1.269, 22.779], [4.762, -0.571, 19.48], [6.864, 2.975, 19.576], [0.578, 4.682, 19.193], [10.139, -0.548, 18.875], [3.679, 3.018, 23.206], [2.237, 6.517, 21.684], [4.828, 4.766, 22.772], [3.015, 3.017, 17.769], [6.014, 9.005, 14.649], [4.484, 6.244, 16.382], [10.075, 4.768, 22.788], [6.077, 4.767, 21.187], [6.119, -0.484, 23.154], [0.444, 1.234, 19.083], [2.002, 3.034, 19.593], [8.928, 6.52, 23.215], [7.368, 6.531, 19.469], [8.931, -0.475, 23.214], [2.02, -0.433, 19.504], [8.928, 3.017, 23.21], [4.826, 8.264, 22.778], [0.734, 8.283, 18.856], [0.827, 8.262, 21.203], [9.095, 9.654, 15.216], [7.9, 2.874, 16.322], [2.95, 6.535, 14.251], [0.87, 3.02, 23.152], [7.487, 8.362, 17.399], [7.761, 3.074, 12.823], [9.145, 4.064, 15.213], [3.355, 8.265, 21.39], [10.122, 6.442, 18.926], [2.616, 8.155, 17.693], [3.344, 6.238, 18.096], [8.606, 1.27, 21.39], [0.871, -0.482, 23.152], [7.492, 6.519, 21.681], [9.532, 1.615, 16.245], [3.679, 6.516, 23.205], [10.078, 8.268, 22.79], [6.188, 4.862, 19.096], [8.605, 8.271, 21.403], [3.351, 4.767, 21.389], [6.979, -0.618, 16.153], [0.834, 1.268, 21.197], [4.337, 1.538, 18.118], [7.283, -0.456, 19.6], [0.825, 4.771, 21.201], [3.358, 1.266, 21.396], [6.12, 3.023, 23.153], [6.084, 1.114, 19.125], [3.68, -0.485, 23.209], [6.133, 8.416, 19.037], [1.672, 1.447, 17.494], [3.664, 9.58, 13.604], [4.936, 6.744, 19.11], [7.493, -0.48, 21.686], [2.026, 6.482, 19.629], [8.604, 4.77, 21.4], [6.119, 6.513, 23.148], [6.167, 2.057, 13.69], [7.49, 3.02, 21.681], [3.387, -0.293, 18.017], [4.826, 1.267, 22.785], [6.214, 3.391, 15.163], [6.08, 1.273, 21.202], [10.003, 3.044, 18.788], [0.869, 6.519, 23.162], [6.08, 8.263, 21.196], [2.241, 3.016, 21.68], [2.242, -0.484, 21.682], [7.372, 4.533, 17.459], [2.977, 3.368, 15.792], [5.22, 9.97, 13.702], [4.369, 4.748, 14.874], [9.825, 0.733, 9.553], [4.79, 0.924, 14.648], [4.042, 8.226, 15.496], [5.214, 9.311, 17.189], [10.42, 8.013, 16.918], [8.473, 5.439, 13.555], [7.526, 1.064, 14.796], [8.577, 6.465, 17.373], [0.719, 8.109, 14.376], [6.986, 1.159, 17.296], [0.778, 2.58, 15.36], [2.942, -0.336, 15.985], [9.121, 0.776, 14.91], [1.813, 4.803, 17.62], [10.06, 3.853, 12.012]]}, "run_times": ["melt and quench of 2 cells with the learned potential PET-MAD, 64 runs (163 atoms): 2,070 to 7,181 s each on 4 vCPUs (AMD EPYC, Intel Xeon).", "r²SCAN relaxation in VASP, 127 runs (163 atoms): 736 to 7,932 s each on 16 vCPUs (AMD EPYC, Intel Xeon).", "HSE06 single point in VASP, 4 runs (163 atoms): 1,262 to 3,246 s each on 16 vCPUs (AMD EPYC)."]}